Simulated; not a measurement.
{"formula": "TaRuSb", "space_group": "F-43m", "property": "self-trapping of a carrier as a small polaron", "of": {"carrier": "hole"}, "method": {"name": "r²SCAN supercell at one k-point, searched from several distortions in PBEsol, with the carrier's self-interaction avoided by taking its energy from an orbital of the distorted, neutral cell and its forces from a run with a twentieth of it", "program": "VASP 6.6.1, with our DFT code for the permittivities", "known_error": "In 34 cases in oxides and halides, of which only three were free holes, it agreed with measurement on whether a carrier traps itself."}, "notes": ["A starting distortion around a single atom was calculated for Ru, Ta and Sb. Much of the valence-band top lies on Ru.", "The values leave out spin–orbit coupling."], "caution": "The crystal's structure or ground state is in some doubt; see the notes after the results.", "values": {"trapping_energy_eV": 0.0}, "structure": {"cell": {"a": 6.153}, "sites": [["Ta", "4a", 0, 0, 0], ["Ru", "4c", 0.25, 0.25, 0.25], ["Sb", "4b", 0.5, 0.5, 0.5]], "relaxed_in": "r²SCAN", "starting_structure": "a calculated one from the Materials Project"}, "ground_state": {"method": "r²SCAN", "program": "our DFT code", "energy_above_hull_meV_per_atom": 0, "magnetic_order": "none"}, "notes_on_the_results": {"notes": ["The supercell has 48 atoms, and its images lie 10.7 Å apart. In that cell, at one mean-value k-point, away from Γ, VASP relaxed three starting distortions with PBEsol, in which none bound the hole, and then the likeliest of them with r²SCAN. In r²SCAN, at that k-point, the undistorted cell's highest filled orbital is 66% on Ru, 25% on Ta and 9% on Sb, counting only what lies within spheres about the atoms.", "No self-trapped hole was found. From the likeliest starting structure it spread too far to count as localised in both functionals, even when the forces that it exerts on the atoms were artificially increased. So the trapping energy is given as 0. A large polaron, wider than the cell, isn't ruled out.", "The remaining notes are on the crystal's structure and ground state.", "Without spin–orbit coupling, a narrow gap in r²SCAN of a compound of Sb, Te, Hg or Tl can be too wide as well as too narrow."]}, "run_times": {"this_property": ["Our DFT code, r²SCAN single point (3 atoms, 6×6×6 k-mesh): 5 s on 4 vCPUs (AMD EPYC).", "Our DFT code, r²SCAN DFPT Γ-point phonons, permittivity and Born charges with their ground state (3 atoms, 6×6×6 k-mesh, further k-points of its own for the field's response): 13 s on 4 vCPUs (AMD EPYC)."]}}